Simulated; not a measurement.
{"material": "amorphous Al₀.₉Si₀.₁O₀.₉₄N₀.₄ on GaN", "family": "amorphous insulators on GaN and silicon carbide", "design": {"channel": "GaN", "host": "Al", "guest": "Si", "share": 0.1, "nitrogen": 0.3}, "what": "one periodic stack of amorphous Al₀.₉Si₀.₁O₀.₉₄N₀.₄ and GaN(0001), with two interfaces", "formula": "Al52Ga120H18N146O60Si6", "method": "Quenched from the melt with the learned potential PET-MAD, and partly relaxed in r²SCAN with the channel's inner planes held. The barriers use this stack's line-up, HSE06 edges for the channel, and dielectric-dependent PBE0 edges for the vibrating glass. The channel is two mirrored halves, whose backs are capped with hydrogen and face each other across a gap.", "check_against_measurements": {"summary": "Barriers for holes were compared with 18 photoemission values from three groups, mostly of simple oxides on GaN. A change of insulator within one group's values was 0.63 eV off, against 1.03 eV for predicting no change, but among the metal oxides alone it was hardly better than predicting no change. Barriers for electrons failed the same check (1.6 eV off, no better than no change), and oxynitrides, the interface's own dipole and the other properties are unchecked.", "properties": {"barrier for holes": {"bar": "missed, with an error in a change of 0.63 eV, where 0.5 was allowed and predicting no change gives 1.03", "least_change_taken_as_resolved": "0.65 eV"}}, "failed": {"barrier for electrons": "an error in a change of 1.63 eV, against a bar of 0.50 and 1.60 for predicting no change"}}, "known_limit": "Against 12 measured cases on GaN and SiC, ten of this method's conduction edges were within about 0.8 eV, as often high as low. MgO's was about 3 eV too low, and that of an oxide of Al and Ti 1.5 eV too high. So a change in the barrier for electrons between insulators was no better than predicting none.", "caveats": ["By our own rule, a cell is partly crystallised if its cations' strongest Bragg peak is over half a perfect crystal's. Glassy ones have 0.15 to 0.4 of it, and some lie between.", "The hybrid's gaps of these glasses can miss those of real films by about 2 eV either way. Silica's is 9.9 eV against a measured 8.9 (Afanas'ev and Stesmans, 2000), and MgO's barriers on GaN are 2.3 eV for holes and 0.1 for electrons, against a measured 1.2 and 2.8 (Supardan and colleagues, 2019)."], "against_photoemission": "This very pair wasn't compared. In the check's Al₂O₃ on GaN, the insulator's conduction edge over the channel's valence edge is 0.13 eV above the median of 3 series of measurements (whose values span 0.8 eV), and the barrier for holes is within 0.1 eV of the median of 2 series of measurements (whose values span 0.8 eV). Nitrogen moves the valence edge, and this design may miss by another amount.", "quench_ps": 13.8, "partly_crystallised": false, "strongest_bragg_peak_of_the_cations": 0.154, "barriers_ev": {"electrons": 2.442, "holes": 0.015}, "r2scan_gap_at_one_k_point_ev": 0.638, "largest_force_left_ev_angstrom": 0.136, "structure_from_learned_potential": {"lattice_angstrom": [[9.567, 5.524, 0.0], [-9.567, 5.524, 0.0], [0.0, 0.0, 45.848]], "sites_fractional": [["Ga", 0.0091, 0.5075, 0.6132], ["Ga", 0.1724, 0.8372, 0.6124], ["Ga", 0.0078, 0.002, 0.6098], ["Ga", 0.1695, 0.3339, 0.6135], ["Ga", 0.3351, 0.6684, 0.6107], ["Ga", 0.3428, 0.1708, 0.6139], ["Ga", 0.4995, 0.5064, 0.6146], ["Ga", 0.6734, 0.8427, 0.6113], ["Ga", 0.4992, 0.9963, 0.6092], ["Ga", 0.6702, 0.3318, 0.6133], ["Ga", 0.8388, 0.6702, 0.6107], ["Ga", 0.8372, 0.1704, 0.61], ["N", 0.1718, 0.6714, 0.597], ["N", 0.3354, 0.0031, 0.5973], ["N", 0.175, 0.1707, 0.5987], ["N", 0.3337, 0.5006, 0.5985], ["N", 0.5022, 0.8315, 0.5969], ["N", 0.5076, 0.3422, 0.5995], ["N", 0.6689, 0.6693, 0.5988], ["N", 0.8423, 0.0062, 0.5967], ["N", 0.6681, 0.1659, 0.5972], ["N", 0.8372, 0.5003, 0.5996], ["N", 0.0049, 0.8348, 0.597], ["N", 0.0059, 0.3389, 0.5987], ["Ga", 0.1671, 0.6674, 0.5551], ["Ga", 0.3328, 0.0005, 0.5552], ["Ga", 0.1686, 0.1679, 0.5557], ["Ga", 0.3336, 0.4998, 0.5557], ["Ga", 0.5001, 0.8327, 0.5546], ["Ga", 0.5011, 0.3348, 0.5564], ["Ga", 0.6661, 0.6663, 0.5558], ["Ga", 0.8343, 0.0005, 0.5546], ["Ga", 0.6668, 0.1669, 0.5549], ["Ga", 0.8338, 0.4994, 0.556], ["Ga", 0.001, 0.8334, 0.5548], ["Ga", 0.0017, 0.3348, 0.5557], ["N", 0.0, 0.5, 0.5414], ["N", 0.1667, 0.8333, 0.5414], ["N", 0.0, 0.0, 0.5414], ["N", 0.1667, 0.3333, 0.5414], ["N", 0.3333, 0.6667, 0.5414], ["N", 0.3333, 0.1667, 0.5414], ["N", 0.5, 0.5, 0.5414], ["N", 0.6667, 0.8333, 0.5414], ["N", 0.5, 0.0, 0.5414], ["N", 0.6667, 0.3333, 0.5414], ["N", 0.8333, 0.6667, 0.5414], ["N", 0.8333, 0.1667, 0.5414], ["Ga", 0.0, 0.5, 0.4987], ["Ga", 0.1667, 0.8333, 0.4987], ["Ga", 0.0, 0.0, 0.4987], ["Ga", 0.1667, 0.3333, 0.4987], ["Ga", 0.3333, 0.6667, 0.4987], ["Ga", 0.3333, 0.1667, 0.4987], ["Ga", 0.5, 0.5, 0.4987], ["Ga", 0.6667, 0.8333, 0.4987], ["Ga", 0.5, 0.0, 0.4987], ["Ga", 0.6667, 0.3333, 0.4987], ["Ga", 0.8333, 0.6667, 0.4987], ["Ga", 0.8333, 0.1667, 0.4987], ["N", 0.1667, 0.6667, 0.4847], ["N", 0.3333, 1.0, 0.4847], ["N", 0.1667, 0.1667, 0.4847], ["N", 0.3333, 0.5, 0.4847], ["N", 0.5, 0.8333, 0.4847], ["N", 0.5, 0.3333, 0.4847], ["N", 0.6667, 0.6667, 0.4847], ["N", 0.8333, 1.0, 0.4847], ["N", 0.6667, 0.1667, 0.4847], ["N", 0.8333, 0.5, 0.4847], ["N", 0.0, 0.8333, 0.4847], ["N", 1.0, 0.3333, 0.4847], ["Ga", 0.1667, 0.6667, 0.442], ["Ga", 0.3333, 1.0, 0.442], ["Ga", 0.1667, 0.1667, 0.442], ["Ga", 0.3333, 0.5, 0.442], ["Ga", 0.5, 0.8333, 0.442], ["Ga", 0.5, 0.3333, 0.442], ["Ga", 0.6667, 0.6667, 0.442], ["Ga", 0.8333, 1.0, 0.442], ["Ga", 0.6667, 0.1667, 0.442], ["Ga", 0.8333, 0.5, 0.442], ["Ga", 0.0, 0.8333, 0.442], ["Ga", 1.0, 0.3333, 0.442], ["N", 0.0, 0.5, 0.4281], ["N", 0.1667, 0.8333, 0.4281], ["N", 0.0, 0.0, 0.4281], ["N", 0.1667, 0.3333, 0.4281], ["N", 0.3333, 0.6667, 0.4281], ["N", 0.3333, 0.1667, 0.4281], ["N", 0.5, 0.5, 0.4281], ["N", 0.6667, 0.8333, 0.4281], ["N", 0.5, 0.0, 0.4281], ["N", 0.6667, 0.3333, 0.4281], ["N", 0.8333, 0.6667, 0.4281], ["N", 0.8333, 0.1667, 0.4281], ["Ga", 0.0, 0.5, 0.3854], ["Ga", 0.1667, 0.8333, 0.3854], ["Ga", 0.0, 0.0, 0.3854], ["Ga", 0.1667, 0.3333, 0.3854], ["Ga", 0.3333, 0.6667, 0.3854], ["Ga", 0.3333, 0.1667, 0.3854], ["Ga", 0.5, 0.5, 0.3854], ["Ga", 0.6667, 0.8333, 0.3854], ["Ga", 0.5, 0.0, 0.3854], ["Ga", 0.6667, 0.3333, 0.3854], ["Ga", 0.8333, 0.6667, 0.3854], ["Ga", 0.8333, 0.1667, 0.3854], ["N", 0.1667, 0.6667, 0.3714], ["N", 0.3333, 1.0, 0.3714], ["N", 0.1667, 0.1667, 0.3714], ["N", 0.3333, 0.5, 0.3714], ["N", 0.5, 0.8333, 0.3714], ["N", 0.5, 0.3333, 0.3714], ["N", 0.6667, 0.6667, 0.3714], ["N", 0.8333, 1.0, 0.3714], ["N", 0.6667, 0.1667, 0.3714], ["N", 0.8333, 0.5, 0.3714], ["N", 0.0, 0.8333, 0.3714], ["N", 1.0, 0.3333, 0.3714], ["H", 0.3333, 1.0, 0.3492], ["H", 0.1667, 0.1667, 0.3492], ["H", 0.3333, 0.5, 0.3492], ["H", 0.5, 0.8333, 0.3492], ["H", 0.6667, 0.6667, 0.3492], ["H", 0.6667, 0.1667, 0.3492], ["H", 0.8333, 0.5, 0.3492], ["H", 0.0, 0.8333, 0.3492], ["H", 1.0, 0.3333, 0.3492], ["Ga", 0.0049, 0.5125, 0.9987], ["Ga", 0.1656, 0.8386, 0.0009], ["Ga", 0.0036, 0.0065, 0.0034], ["Ga", 0.1668, 0.3317, 0.0022], ["Ga", 0.3306, 0.6645, 0.0013], ["Ga", 0.3454, 0.17, 0.0022], ["Ga", 0.4981, 0.4974, 0.9998], ["Ga", 0.6647, 0.8313, 0.0016], ["Ga", 0.4997, 0.9973, 0.0015], ["Ga", 0.6776, 0.3397, 0.9995], ["Ga", 0.8352, 0.675, 0.9997], ["Ga", 0.8261, 0.1601, 0.9987], ["N", 0.1687, 0.6737, 0.0145], ["N", 0.3354, 0.9992, 0.0151], ["N", 0.1752, 0.169, 0.0152], ["N", 0.3332, 0.4986, 0.0152], ["N", 0.4986, 0.8307, 0.0147], ["N", 0.5105, 0.339, 0.0144], ["N", 0.6649, 0.6655, 0.014], ["N", 0.8316, 0.0008, 0.0143], ["N", 0.666, 0.1676, 0.0134], ["N", 0.8383, 0.5089, 0.0141], ["N", 0.0, 0.8372, 0.015], ["N", 0.9951, 0.3341, 0.011], ["Ga", 0.1668, 0.6675, 0.0569], ["Ga", 0.3334, 0.9995, 0.0573], ["Ga", 0.1684, 0.1671, 0.0576], ["Ga", 0.3341, 0.5001, 0.0572], ["Ga", 0.4995, 0.8326, 0.0572], ["Ga", 0.5022, 0.3349, 0.0569], ["Ga", 0.6665, 0.666, 0.0567], ["Ga", 0.8326, 0.0003, 0.0571], ["Ga", 0.6667, 0.1673, 0.0565], ["Ga", 0.8341, 0.5014, 0.0565], ["Ga", 0.9998, 0.8329, 0.0573], ["Ga", 0.9987, 0.3338, 0.0558], ["N", 0.0, 0.5, 0.0706], ["N", 0.1667, 0.8333, 0.0706], ["N", 0.0, 0.0, 0.0706], ["N", 0.1667, 0.3333, 0.0706], ["N", 0.3333, 0.6667, 0.0706], ["N", 0.3333, 0.1667, 0.0706], ["N", 0.5, 0.5, 0.0706], ["N", 0.6667, 0.8333, 0.0706], ["N", 0.5, 0.0, 0.0706], ["N", 0.6667, 0.3333, 0.0706], ["N", 0.8333, 0.6667, 0.0706], ["N", 0.8333, 0.1667, 0.0706], ["Ga", 0.0, 0.5, 0.1133], ["Ga", 0.1667, 0.8333, 0.1133], ["Ga", 0.0, 0.0, 0.1133], ["Ga", 0.1667, 0.3333, 0.1133], ["Ga", 0.3333, 0.6667, 0.1133], ["Ga", 0.3333, 0.1667, 0.1133], ["Ga", 0.5, 0.5, 0.1133], ["Ga", 0.6667, 0.8333, 0.1133], ["Ga", 0.5, 0.0, 0.1133], ["Ga", 0.6667, 0.3333, 0.1133], ["Ga", 0.8333, 0.6667, 0.1133], ["Ga", 0.8333, 0.1667, 0.1133], ["N", 0.1667, 0.6667, 0.1273], ["N", 0.3333, 1.0, 0.1273], ["N", 0.1667, 0.1667, 0.1273], ["N", 0.3333, 0.5, 0.1273], ["N", 0.5, 0.8333, 0.1273], ["N", 0.5, 0.3333, 0.1273], ["N", 0.6667, 0.6667, 0.1273], ["N", 0.8333, 1.0, 0.1273], ["N", 0.6667, 0.1667, 0.1273], ["N", 0.8333, 0.5, 0.1273], ["N", 0.0, 0.8333, 0.1273], ["N", 1.0, 0.3333, 0.1273], ["Ga", 0.1667, 0.6667, 0.1699], ["Ga", 0.3333, 1.0, 0.1699], ["Ga", 0.1667, 0.1667, 0.1699], ["Ga", 0.3333, 0.5, 0.1699], ["Ga", 0.5, 0.8333, 0.1699], ["Ga", 0.5, 0.3333, 0.1699], ["Ga", 0.6667, 0.6667, 0.1699], ["Ga", 0.8333, 1.0, 0.1699], ["Ga", 0.6667, 0.1667, 0.1699], ["Ga", 0.8333, 0.5, 0.1699], ["Ga", 0.0, 0.8333, 0.1699], ["Ga", 1.0, 0.3333, 0.1699], ["N", 0.0, 0.5, 0.1839], ["N", 0.1667, 0.8333, 0.1839], ["N", 0.0, 0.0, 0.1839], ["N", 0.1667, 0.3333, 0.1839], ["N", 0.3333, 0.6667, 0.1839], ["N", 0.3333, 0.1667, 0.1839], ["N", 0.5, 0.5, 0.1839], ["N", 0.6667, 0.8333, 0.1839], ["N", 0.5, 0.0, 0.1839], ["N", 0.6667, 0.3333, 0.1839], ["N", 0.8333, 0.6667, 0.1839], ["N", 0.8333, 0.1667, 0.1839], ["Ga", 0.0, 0.5, 0.2266], ["Ga", 0.1667, 0.8333, 0.2266], ["Ga", 0.0, 0.0, 0.2266], ["Ga", 0.1667, 0.3333, 0.2266], ["Ga", 0.3333, 0.6667, 0.2266], ["Ga", 0.3333, 0.1667, 0.2266], ["Ga", 0.5, 0.5, 0.2266], ["Ga", 0.6667, 0.8333, 0.2266], ["Ga", 0.5, 0.0, 0.2266], ["Ga", 0.6667, 0.3333, 0.2266], ["Ga", 0.8333, 0.6667, 0.2266], ["Ga", 0.8333, 0.1667, 0.2266], ["N", 0.1667, 0.6667, 0.2406], ["N", 0.3333, 1.0, 0.2406], ["N", 0.1667, 0.1667, 0.2406], ["N", 0.3333, 0.5, 0.2406], ["N", 0.5, 0.8333, 0.2406], ["N", 0.5, 0.3333, 0.2406], ["N", 0.6667, 0.6667, 0.2406], ["N", 0.8333, 1.0, 0.2406], ["N", 0.6667, 0.1667, 0.2406], ["N", 0.8333, 0.5, 0.2406], ["N", 0.0, 0.8333, 0.2406], ["N", 1.0, 0.3333, 0.2406], ["H", 0.3333, 1.0, 0.2628], ["H", 0.1667, 0.1667, 0.2628], ["H", 0.3333, 0.5, 0.2628], ["H", 0.5, 0.8333, 0.2628], ["H", 0.6667, 0.6667, 0.2628], ["H", 0.6667, 0.1667, 0.2628], ["H", 0.8333, 0.5, 0.2628], ["H", 0.0, 0.8333, 0.2628], ["H", 1.0, 0.3333, 0.2628], ["O", 0.1778, 0.3147, 0.9624], ["O", 0.0265, 0.1926, 0.907], ["Al", 0.1081, 0.162, 0.9389], ["O", 0.7385, 0.955, 0.7431], ["N", 0.0333, 0.229, 0.7564], ["O", 0.3008, 0.5422, 0.7607], ["Al", 0.3854, 0.5977, 0.6794], ["O", 0.0221, 0.5785, 0.9597], ["N", 0.2346, 0.4837, 0.9136], ["Al", 0.4688, 0.1221, 0.8207], ["O", 0.528, 0.8714, 0.9083], ["O", 0.8675, 0.389, 0.6999], ["Al", 0.4179, 0.3468, 0.6745], ["O", 0.0999, 0.6594, 0.8141], ["O", 0.5879, 0.5088, 0.8528], ["O", 0.3262, 0.611, 0.825], ["O", 0.5151, 0.3924, 0.7082], ["Al", 0.0969, 0.6718, 0.7751], ["O", 0.8024, 0.5281, 0.9065], ["O", 0.5128, 0.7666, 0.6969], ["Si", 0.1611, 0.3002, 0.6883], ["Al", 0.69, 0.3479, 0.7745], ["N", 0.0446, 0.9674, 0.9102], ["N", 0.5218, 0.9941, 0.7577], ["Al", 0.6741, 0.8065, 0.7188], ["Al", 0.5282, 0.186, 0.8934], ["O", 0.3564, 0.8196, 0.8577], ["Al", 0.4521, 0.404, 0.8229], ["O", 0.0423, 0.5367, 0.6526], ["Al", 0.3978, 0.2335, 0.7299], ["O", 0.9798, 0.9739, 0.7486], ["O", 0.7878, 0.9584, 0.9044], ["N", 0.9664, 0.3991, 0.9158], ["Al", 0.2259, 0.8202, 0.8334], ["O", 0.7702, 0.1173, 0.9572], ["Al", 0.8735, 0.026, 0.6655], ["Al", 0.3172, 0.4811, 0.9463], ["N", 0.38, 0.1784, 0.6543], ["Al", 0.1849, 0.4485, 0.8296], ["Al", 0.8238, 0.6421, 0.7813], ["O", 0.6543, 0.2283, 0.8067], ["O", 0.2639, 0.3445, 0.8256], ["Al", 0.0004, 0.9024, 0.8303], ["N", 0.37, 0.0269, 0.9074], ["O", 0.5364, 0.7999, 0.7926], ["O", 0.0042, 0.7596, 0.7667], ["Si", 0.3591, 0.9353, 0.7695], ["N", 0.6362, 0.8177, 0.8475], ["Al", 0.1481, 0.1714, 0.8401], ["Al", 0.8766, 0.449, 0.7339], ["Al", 0.7897, 0.0082, 0.8359], ["Si", 0.7069, 0.2399, 0.8423], ["N", 0.2702, 0.0202, 0.7565], ["O", 0.8507, 0.1668, 0.6505], ["N", 0.6437, 0.0955, 0.6937], ["O", 0.5852, 0.6602, 0.7444], ["O", 0.2048, 0.6909, 0.7002], ["Al", 0.3632, 0.8559, 0.8955], ["Al", 0.2289, 0.0666, 0.8961], ["O", 0.5502, 0.2449, 0.7487], ["O", 0.0942, 0.3692, 0.8625], ["N", 0.757, 0.5177, 0.749], ["Al", 0.5811, 0.9219, 0.6731], ["N", 0.955, 0.0239, 0.8544], ["Si", 0.1718, 0.6807, 0.6657], ["Al", 0.6516, 0.9616, 0.7742], ["Al", 0.8062, 0.269, 0.9373], ["O", 0.2867, 0.6093, 0.9632], ["N", 0.2546, 0.2218, 0.6996], ["O", 0.271, 0.2054, 0.925], ["N", 0.6319, 0.6624, 0.9056], ["Al", 0.0041, 0.872, 0.9448], ["O", 0.7553, 0.3724, 0.9603], ["O", 0.1957, 0.3371, 0.6537], ["O", 0.0935, 0.9114, 0.7016], ["N", 0.8223, 0.0661, 0.7967], ["O", 0.6438, 0.8157, 0.9606], ["O", 0.831, 0.9409, 0.6991], ["Al", 0.9186, 0.0723, 0.7266], ["Al", 0.8586, 0.5485, 0.9437], ["Al", 0.6352, 0.5153, 0.8902], ["Al", 0.6812, 0.6922, 0.6637], ["N", 0.157, 0.822, 0.6538], ["O", 0.6723, 0.2853, 0.6529], ["Al", 0.7911, 0.2545, 0.6759], ["O", 0.2625, 0.7668, 0.7592], ["Al", 0.9201, 0.261, 0.7808], ["O", 0.6977, 0.2338, 0.9072], ["Al", 0.2493, 0.0618, 0.6841], ["N", 0.497, 0.5321, 0.6576], ["O", 0.8415, 0.7011, 0.6516], ["O", 0.4121, 0.2357, 0.808], ["N", 0.8344, 0.4028, 0.8524], ["N", 0.8383, 0.6976, 0.9574], ["Al", 0.2199, 0.6051, 0.7314], ["O", 0.4849, 0.9748, 0.6496], ["O", 0.22, 0.7449, 0.9163], ["O", 0.023, 0.3926, 0.8081], ["N", 0.6932, 0.8647, 0.652], ["O", 0.319, 0.2894, 0.7585], ["Al", 0.9467, 0.4936, 0.8226], ["O", 0.8299, 0.502, 0.7986], ["Al", 0.4388, 0.3138, 0.9395], ["O", 0.3151, 0.6704, 0.6528], ["O", 0.4109, 0.0973, 0.7041], ["O", 0.0496, 0.5395, 0.7486], ["Al", 0.348, 0.9987, 0.9467], ["O", 0.2558, 0.1618, 0.8654], ["Al", 0.9808, 0.068, 0.7801], ["O", 0.9956, 0.1885, 0.6947], ["Al", 0.6584, 0.6711, 0.8293], ["O", 0.006, 0.0193, 0.9633], ["Al", 0.5167, 0.1331, 0.6682], ["O", 0.8138, 0.3041, 0.7598], ["O", 0.7149, 0.6816, 0.7006], ["Al", 0.6397, 0.5454, 0.7262], ["N", 0.5562, 0.5541, 0.7995], ["O", 0.4169, 0.1743, 0.9641], ["Al", 0.4606, 0.7807, 0.8297], ["Al", 0.6541, 0.6689, 0.944], ["O", 0.8392, 0.7572, 0.8144], ["N", 0.3591, 0.9416, 0.8075], ["Al", 0.0913, 0.9084, 0.7413], ["O", 0.1708, 0.8973, 0.9614], ["Al", 0.8388, 0.4028, 0.8905], ["O", 0.7553, 0.1297, 0.8509], ["Al", 0.2196, 0.3653, 0.746], ["N", 0.4877, 0.489, 0.9577], ["N", 0.1047, 0.0631, 0.8059], ["Al", 0.0052, 0.8347, 0.6668], ["Al", 0.4773, 0.6292, 0.7758], ["Al", 0.6212, 0.9469, 0.9416], ["O", 0.5326, 0.3441, 0.907], ["Si", 0.0879, 0.3666, 0.8975], ["Al", 0.2681, 0.1444, 0.7834], ["N", 0.5447, 0.1808, 0.8558], ["O", 0.4815, 0.9642, 0.9608], ["Si", 0.9453, 0.0221, 0.8919], ["N", 0.2434, 0.4607, 0.7073], ["Al", 0.5594, 0.1082, 0.7274], ["Al", 0.6354, 0.8116, 0.8885], ["O", 0.1093, 0.8607, 0.8493], ["O", 0.008, 0.991, 0.6516], ["Al", 0.1565, 0.5853, 0.9329]]}, "structure_after_r2scan": {"lattice_angstrom": [[9.567, 5.524, 0.0], [-9.567, 5.524, 0.0], [0.0, 0.0, 45.848]], "sites_fractional": [["Ga", 0.0048, 0.5054, 0.6127], ["Ga", 0.1679, 0.8348, 0.6122], ["Ga", 0.0037, 0.0007, 0.61], ["Ga", 0.1653, 0.3321, 0.6135], ["Ga", 0.3308, 0.6663, 0.6108], ["Ga", 0.3391, 0.1687, 0.614], ["Ga", 0.495, 0.5038, 0.6148], ["Ga", 0.6694, 0.8411, 0.6114], ["Ga", 0.4955, 0.9945, 0.6095], ["Ga", 0.6664, 0.3295, 0.6134], ["Ga", 0.834, 0.6684, 0.611], ["Ga", 0.8334, 0.1686, 0.6102], ["N", 0.1684, 0.6696, 0.5968], ["N", 0.332, 0.0012, 0.5973], ["N", 0.1712, 0.169, 0.5987], ["N", 0.3298, 0.4988, 0.5985], ["N", 0.4982, 0.8298, 0.5969], ["N", 0.5043, 0.3403, 0.5995], ["N", 0.6649, 0.6676, 0.5987], ["N", 0.8388, 0.0047, 0.5968], ["N", 0.6646, 0.164, 0.5972], ["N", 0.8331, 0.499, 0.5995], ["N", 0.0005, 0.8333, 0.597], ["N", 0.0021, 0.3369, 0.5986], ["Ga", 0.167, 0.6674, 0.5551], ["Ga", 0.3325, 0.0003, 0.5553], ["Ga", 0.1682, 0.1676, 0.5559], ["Ga", 0.3331, 0.4996, 0.5559], ["Ga", 0.4996, 0.8325, 0.5549], ["Ga", 0.5008, 0.3347, 0.5566], ["Ga", 0.6656, 0.6661, 0.556], ["Ga", 0.8341, 0.0005, 0.5548], ["Ga", 0.6664, 0.1666, 0.555], ["Ga", 0.8332, 0.4994, 0.5561], ["Ga", 0.0005, 0.8333, 0.555], ["Ga", 0.0013, 0.3344, 0.5558], ["N", 0.0, 0.5, 0.5414], ["N", 0.1667, 0.8333, 0.5414], ["N", 0.0, 0.0, 0.5414], ["N", 0.1667, 0.3333, 0.5414], ["N", 0.3333, 0.6667, 0.5414], ["N", 0.3333, 0.1667, 0.5414], ["N", 0.5, 0.5, 0.5414], ["N", 0.6667, 0.8333, 0.5414], ["N", 0.5, 0.0, 0.5414], ["N", 0.6667, 0.3333, 0.5414], ["N", 0.8333, 0.6667, 0.5414], ["N", 0.8333, 0.1667, 0.5414], ["Ga", 0.0, 0.5, 0.4987], ["Ga", 0.1667, 0.8333, 0.4987], ["Ga", 0.0, 0.0, 0.4987], ["Ga", 0.1667, 0.3333, 0.4987], ["Ga", 0.3333, 0.6667, 0.4987], ["Ga", 0.3333, 0.1667, 0.4987], ["Ga", 0.5, 0.5, 0.4987], ["Ga", 0.6667, 0.8333, 0.4987], ["Ga", 0.5, 0.0, 0.4987], ["Ga", 0.6667, 0.3333, 0.4987], ["Ga", 0.8333, 0.6667, 0.4987], ["Ga", 0.8333, 0.1667, 0.4987], ["N", 0.1667, 0.6667, 0.4847], ["N", 0.3333, 1.0, 0.4847], ["N", 0.1667, 0.1667, 0.4847], ["N", 0.3333, 0.5, 0.4847], ["N", 0.5, 0.8333, 0.4847], ["N", 0.5, 0.3333, 0.4847], ["N", 0.6667, 0.6667, 0.4847], ["N", 0.8333, 1.0, 0.4847], ["N", 0.6667, 0.1667, 0.4847], ["N", 0.8333, 0.5, 0.4847], ["N", 0.0, 0.8333, 0.4847], ["N", 1.0, 0.3333, 0.4847], ["Ga", 0.1667, 0.6667, 0.442], ["Ga", 0.3333, 1.0, 0.442], ["Ga", 0.1667, 0.1667, 0.442], ["Ga", 0.3333, 0.5, 0.442], ["Ga", 0.5, 0.8333, 0.442], ["Ga", 0.5, 0.3333, 0.442], ["Ga", 0.6667, 0.6667, 0.442], ["Ga", 0.8333, 1.0, 0.442], ["Ga", 0.6667, 0.1667, 0.442], ["Ga", 0.8333, 0.5, 0.442], ["Ga", 0.0, 0.8333, 0.442], ["Ga", 1.0, 0.3333, 0.442], ["N", 0.0, 0.5, 0.4281], ["N", 0.1667, 0.8333, 0.4281], ["N", 0.0, 0.0, 0.4281], ["N", 0.1667, 0.3333, 0.4281], ["N", 0.3333, 0.6667, 0.4281], ["N", 0.3333, 0.1667, 0.4281], ["N", 0.5, 0.5, 0.4281], ["N", 0.6667, 0.8333, 0.4281], ["N", 0.5, 0.0, 0.4281], ["N", 0.6667, 0.3333, 0.4281], ["N", 0.8333, 0.6667, 0.4281], ["N", 0.8333, 0.1667, 0.4281], ["Ga", 0.0, 0.5, 0.3854], ["Ga", 0.1667, 0.8333, 0.3854], ["Ga", 0.0, 0.0, 0.3854], ["Ga", 0.1667, 0.3333, 0.3854], ["Ga", 0.3333, 0.6667, 0.3854], ["Ga", 0.3333, 0.1667, 0.3854], ["Ga", 0.5, 0.5, 0.3854], ["Ga", 0.6667, 0.8333, 0.3854], ["Ga", 0.5, 0.0, 0.3854], ["Ga", 0.6667, 0.3333, 0.3854], ["Ga", 0.8333, 0.6667, 0.3854], ["Ga", 0.8333, 0.1667, 0.3854], ["N", 0.1667, 0.6667, 0.3714], ["N", 0.3333, 1.0, 0.3714], ["N", 0.1667, 0.1667, 0.3714], ["N", 0.3333, 0.5, 0.3714], ["N", 0.5, 0.8333, 0.3714], ["N", 0.5, 0.3333, 0.3714], ["N", 0.6667, 0.6667, 0.3714], ["N", 0.8333, 1.0, 0.3714], ["N", 0.6667, 0.1667, 0.3714], ["N", 0.8333, 0.5, 0.3714], ["N", 0.0, 0.8333, 0.3714], ["N", 1.0, 0.3333, 0.3714], ["H", 0.3333, 1.0, 0.3492], ["H", 0.1667, 0.1667, 0.3492], ["H", 0.3333, 0.5, 0.3492], ["H", 0.5, 0.8333, 0.3492], ["H", 0.6667, 0.6667, 0.3492], ["H", 0.6667, 0.1667, 0.3492], ["H", 0.8333, 0.5, 0.3492], ["H", 0.0, 0.8333, 0.3492], ["H", 1.0, 0.3333, 0.3492], ["Ga", 0.0023, 0.5092, 0.9981], ["Ga", 0.164, 0.8361, 0.0006], ["Ga", 0.0013, 0.0032, 0.0036], ["Ga", 0.1644, 0.3289, 0.0019], ["Ga", 0.3278, 0.6616, 0.0001], ["Ga", 0.3435, 0.1669, 0.0019], ["Ga", 0.4944, 0.4937, 0.9992], ["Ga", 0.6622, 0.8284, 0.0006], ["Ga", 0.4988, 0.9944, 0.0002], ["Ga", 0.6746, 0.3358, 0.9991], ["Ga", 0.8322, 0.6709, 0.9993], ["Ga", 0.8242, 0.1572, 0.9982], ["N", 0.1665, 0.6706, 0.0141], ["N", 0.3346, 0.9967, 0.0148], ["N", 0.1736, 0.1664, 0.0152], ["N", 0.3307, 0.4964, 0.0149], ["N", 0.4964, 0.828, 0.0141], ["N", 0.5083, 0.3362, 0.0142], ["N", 0.6622, 0.6627, 0.0137], ["N", 0.829, 0.9979, 0.0142], ["N", 0.6641, 0.1645, 0.0132], ["N", 0.8358, 0.5051, 0.0138], ["N", 0.9979, 0.8336, 0.0149], ["N", 0.9931, 0.3315, 0.0112], ["Ga", 0.1667, 0.6672, 0.0565], ["Ga", 0.3335, 0.9992, 0.057], ["Ga", 0.1684, 0.1671, 0.0574], ["Ga", 0.3339, 0.5001, 0.0569], ["Ga", 0.4991, 0.8323, 0.0566], ["Ga", 0.502, 0.3348, 0.0566], ["Ga", 0.6661, 0.6657, 0.0563], ["Ga", 0.8319, 0.9999, 0.0569], ["Ga", 0.6662, 0.1668, 0.0562], ["Ga", 0.8338, 0.5011, 0.0562], ["Ga", 0.9995, 0.8324, 0.0571], ["Ga", 0.9982, 0.3335, 0.0556], ["N", 0.0, 0.5, 0.0706], ["N", 0.1667, 0.8333, 0.0706], ["N", 0.0, 0.0, 0.0706], ["N", 0.1667, 0.3333, 0.0706], ["N", 0.3333, 0.6667, 0.0706], ["N", 0.3333, 0.1667, 0.0706], ["N", 0.5, 0.5, 0.0706], ["N", 0.6667, 0.8333, 0.0706], ["N", 0.5, 0.0, 0.0706], ["N", 0.6667, 0.3333, 0.0706], ["N", 0.8333, 0.6667, 0.0706], ["N", 0.8333, 0.1667, 0.0706], ["Ga", 0.0, 0.5, 0.1133], ["Ga", 0.1667, 0.8333, 0.1133], ["Ga", 0.0, 0.0, 0.1133], ["Ga", 0.1667, 0.3333, 0.1133], ["Ga", 0.3333, 0.6667, 0.1133], ["Ga", 0.3333, 0.1667, 0.1133], ["Ga", 0.5, 0.5, 0.1133], ["Ga", 0.6667, 0.8333, 0.1133], ["Ga", 0.5, 0.0, 0.1133], ["Ga", 0.6667, 0.3333, 0.1133], ["Ga", 0.8333, 0.6667, 0.1133], ["Ga", 0.8333, 0.1667, 0.1133], ["N", 0.1667, 0.6667, 0.1273], ["N", 0.3333, 1.0, 0.1273], ["N", 0.1667, 0.1667, 0.1273], ["N", 0.3333, 0.5, 0.1273], ["N", 0.5, 0.8333, 0.1273], ["N", 0.5, 0.3333, 0.1273], ["N", 0.6667, 0.6667, 0.1273], ["N", 0.8333, 1.0, 0.1273], ["N", 0.6667, 0.1667, 0.1273], ["N", 0.8333, 0.5, 0.1273], ["N", 0.0, 0.8333, 0.1273], ["N", 1.0, 0.3333, 0.1273], ["Ga", 0.1667, 0.6667, 0.1699], ["Ga", 0.3333, 1.0, 0.1699], ["Ga", 0.1667, 0.1667, 0.1699], ["Ga", 0.3333, 0.5, 0.1699], ["Ga", 0.5, 0.8333, 0.1699], ["Ga", 0.5, 0.3333, 0.1699], ["Ga", 0.6667, 0.6667, 0.1699], ["Ga", 0.8333, 1.0, 0.1699], ["Ga", 0.6667, 0.1667, 0.1699], ["Ga", 0.8333, 0.5, 0.1699], ["Ga", 0.0, 0.8333, 0.1699], ["Ga", 1.0, 0.3333, 0.1699], ["N", 0.0, 0.5, 0.1839], ["N", 0.1667, 0.8333, 0.1839], ["N", 0.0, 0.0, 0.1839], ["N", 0.1667, 0.3333, 0.1839], ["N", 0.3333, 0.6667, 0.1839], ["N", 0.3333, 0.1667, 0.1839], ["N", 0.5, 0.5, 0.1839], ["N", 0.6667, 0.8333, 0.1839], ["N", 0.5, 0.0, 0.1839], ["N", 0.6667, 0.3333, 0.1839], ["N", 0.8333, 0.6667, 0.1839], ["N", 0.8333, 0.1667, 0.1839], ["Ga", 0.0, 0.5, 0.2266], ["Ga", 0.1667, 0.8333, 0.2266], ["Ga", 0.0, 0.0, 0.2266], ["Ga", 0.1667, 0.3333, 0.2266], ["Ga", 0.3333, 0.6667, 0.2266], ["Ga", 0.3333, 0.1667, 0.2266], ["Ga", 0.5, 0.5, 0.2266], ["Ga", 0.6667, 0.8333, 0.2266], ["Ga", 0.5, 0.0, 0.2266], ["Ga", 0.6667, 0.3333, 0.2266], ["Ga", 0.8333, 0.6667, 0.2266], ["Ga", 0.8333, 0.1667, 0.2266], ["N", 0.1667, 0.6667, 0.2406], ["N", 0.3333, 1.0, 0.2406], ["N", 0.1667, 0.1667, 0.2406], ["N", 0.3333, 0.5, 0.2406], ["N", 0.5, 0.8333, 0.2406], ["N", 0.5, 0.3333, 0.2406], ["N", 0.6667, 0.6667, 0.2406], ["N", 0.8333, 1.0, 0.2406], ["N", 0.6667, 0.1667, 0.2406], ["N", 0.8333, 0.5, 0.2406], ["N", 0.0, 0.8333, 0.2406], ["N", 1.0, 0.3333, 0.2406], ["H", 0.3333, 1.0, 0.2628], ["H", 0.1667, 0.1667, 0.2628], ["H", 0.3333, 0.5, 0.2628], ["H", 0.5, 0.8333, 0.2628], ["H", 0.6667, 0.6667, 0.2628], ["H", 0.6667, 0.1667, 0.2628], ["H", 0.8333, 0.5, 0.2628], ["H", 0.0, 0.8333, 0.2628], ["H", 1.0, 0.3333, 0.2628], ["O", 0.1724, 0.3083, 0.9623], ["O", 0.0121, 0.1789, 0.9083], ["Al", 0.1005, 0.1536, 0.9393], ["O", 0.7249, 0.9484, 0.7439], ["N", 0.0183, 0.2222, 0.7565], ["O", 0.289, 0.5397, 0.7607], ["Al", 0.3744, 0.5927, 0.6799], ["O", 0.0146, 0.5673, 0.9589], ["N", 0.2223, 0.4699, 0.9129], ["Al", 0.4577, 0.1174, 0.8201], ["O", 0.5141, 0.8589, 0.9076], ["O", 0.8611, 0.3889, 0.6998], ["Al", 0.4115, 0.3434, 0.6753], ["O", 0.0882, 0.6551, 0.8139], ["O", 0.5788, 0.4989, 0.8524], ["O", 0.307, 0.5987, 0.8276], ["O", 0.5041, 0.3896, 0.7091], ["Al", 0.0893, 0.6696, 0.775], ["O", 0.7924, 0.5185, 0.9061], ["O", 0.5034, 0.7622, 0.6968], ["Si", 0.1522, 0.2953, 0.6884], ["Al", 0.6794, 0.3442, 0.7749], ["N", 0.0315, 0.9565, 0.9105], ["N", 0.5091, 0.99, 0.7575], ["Al", 0.6631, 0.8018, 0.7196], ["Al", 0.5168, 0.1762, 0.893], ["O", 0.3477, 0.818, 0.8566], ["Al", 0.4402, 0.3976, 0.8227], ["O", 0.0339, 0.5331, 0.6519], ["Al", 0.384, 0.2274, 0.731], ["O", 0.9677, 0.9691, 0.7489], ["O", 0.7706, 0.9498, 0.9064], ["N", 0.9553, 0.3875, 0.9145], ["Al", 0.2137, 0.8172, 0.833], ["O", 0.7696, 0.113, 0.957], ["Al", 0.8672, 0.0248, 0.6664], ["Al", 0.3097, 0.4744, 0.9455], ["N", 0.3739, 0.1755, 0.6543], ["Al", 0.1698, 0.4341, 0.8295], ["Al", 0.8186, 0.639, 0.781], ["O", 0.6443, 0.2203, 0.8065], ["O", 0.2518, 0.3342, 0.8243], ["Al", 0.9876, 0.8963, 0.8312], ["N", 0.3583, 0.0168, 0.9069], ["O", 0.5169, 0.7933, 0.7932], ["O", 0.9962, 0.7568, 0.7666], ["Si", 0.3466, 0.9345, 0.769], ["N", 0.6237, 0.8066, 0.8475], ["Al", 0.1308, 0.1682, 0.8416], ["Al", 0.8668, 0.4453, 0.7342], ["Al", 0.7749, 0.9978, 0.8363], ["Si", 0.6945, 0.2297, 0.8422], ["N", 0.2607, 0.0232, 0.7554], ["O", 0.8437, 0.164, 0.6506], ["N", 0.6367, 0.0939, 0.694], ["O", 0.5732, 0.6552, 0.7447], ["O", 0.1937, 0.6847, 0.6999], ["Al", 0.3509, 0.8461, 0.8947], ["Al", 0.2155, 0.0554, 0.8959], ["O", 0.5406, 0.2436, 0.7489], ["O", 0.0821, 0.3353, 0.8621], ["N", 0.7503, 0.5156, 0.7489], ["Al", 0.5745, 0.9197, 0.6738], ["N", 0.9367, 0.0106, 0.8556], ["Si", 0.1625, 0.6761, 0.6655], ["Al", 0.636, 0.9554, 0.7748], ["Al", 0.7973, 0.2609, 0.9368], ["O", 0.282, 0.6046, 0.9621], ["N", 0.2462, 0.2178, 0.6992], ["O", 0.2616, 0.1937, 0.9252], ["N", 0.6231, 0.6531, 0.9051], ["Al", 0.9994, 0.8639, 0.9451], ["O", 0.7476, 0.3658, 0.9598], ["O", 0.184, 0.3317, 0.6536], ["O", 0.085, 0.9081, 0.7015], ["N", 0.8086, 0.0586, 0.7971], ["O", 0.6403, 0.81, 0.9599], ["O", 0.8173, 0.9373, 0.6995], ["Al", 0.9055, 0.0679, 0.7273], ["Al", 0.8522, 0.541, 0.943], ["Al", 0.6257, 0.5056, 0.8897], ["Al", 0.6727, 0.6898, 0.6645], ["N", 0.1483, 0.8174, 0.6533], ["O", 0.6663, 0.2819, 0.6527], ["Al", 0.7844, 0.252, 0.6764], ["O", 0.2515, 0.7663, 0.7582], ["Al", 0.9048, 0.253, 0.7811], ["O", 0.6852, 0.2217, 0.9073], ["Al", 0.2429, 0.0596, 0.6845], ["N", 0.4887, 0.5286, 0.6576], ["O", 0.8332, 0.6989, 0.6517], ["O", 0.4051, 0.2334, 0.8073], ["N", 0.8244, 0.3923, 0.8521], ["N", 0.8331, 0.6905, 0.957], ["Al", 0.2093, 0.6022, 0.7316], ["O", 0.4796, 0.9726, 0.6496], ["O", 0.2041, 0.7293, 0.9138], ["O", 0.01, 0.3855, 0.8083], ["N", 0.686, 0.8625, 0.652], ["O", 0.3039, 0.2852, 0.7589], ["Al", 0.9351, 0.4884, 0.8224], ["O", 0.8164, 0.4959, 0.7989], ["Al", 0.4305, 0.3056, 0.939], ["O", 0.3057, 0.6651, 0.6526], ["O", 0.4045, 0.0955, 0.704], ["O", 0.0396, 0.5357, 0.7489], ["Al", 0.3462, 0.995, 0.9464], ["O", 0.2399, 0.1544, 0.8659], ["Al", 0.9667, 0.0608, 0.7807], ["O", 0.9864, 0.1819, 0.6948], ["Al", 0.648, 0.6613, 0.8293], ["O", 0.0027, 0.0115, 0.9638], ["Al", 0.5101, 0.1303, 0.6687], ["O", 0.8019, 0.299, 0.7596], ["O", 0.7054, 0.678, 0.7012], ["Al", 0.6297, 0.5416, 0.7269], ["N", 0.5401, 0.549, 0.7998], ["O", 0.4133, 0.1696, 0.9638], ["Al", 0.4465, 0.7648, 0.8308], ["Al", 0.6482, 0.6619, 0.9434], ["O", 0.8285, 0.7504, 0.8142], ["N", 0.3382, 0.9408, 0.8065], ["Al", 0.0809, 0.9064, 0.7414], ["O", 0.1685, 0.89, 0.961], ["Al", 0.8265, 0.3918, 0.89], ["O", 0.7392, 0.1171, 0.8515], ["Al", 0.2048, 0.3613, 0.7468], ["N", 0.4811, 0.4821, 0.957], ["N", 0.0901, 0.0574, 0.8069], ["Al", 0.9975, 0.8312, 0.6671], ["Al", 0.465, 0.6247, 0.7759], ["Al", 0.6261, 0.9425, 0.9389], ["O", 0.5224, 0.335, 0.9065], ["Si", 0.0752, 0.3505, 0.8973], ["Al", 0.2551, 0.1408, 0.7842], ["N", 0.5325, 0.1736, 0.8554], ["O", 0.4826, 0.9625, 0.9595], ["Si", 0.9293, 0.0095, 0.893], ["N", 0.2314, 0.4552, 0.7073], ["Al", 0.5515, 0.1077, 0.7279], ["Al", 0.6208, 0.799, 0.8882], ["O", 0.0957, 0.8529, 0.8501], ["O", 0.9987, 0.9865, 0.6516], ["Al", 0.1468, 0.5737, 0.9316]]}, "definitions": "The barrier for holes is the channel's valence edge less the insulator's, and that for electrons is the insulator's conduction edge less the channel's. By our own rule, the glass's valence edge passes over one filled level for every 20 anions, which in oxides usually puts it 0.2 to 0.7 eV under the highest, and with nitrogen can put it further. Its conduction edge passes over up to as many empty levels that are spread over fewer than ten atoms.", "run_times": ["r²SCAN and HSE06 on the channel's crystal (4 atoms): 11 s on 16 vCPUs (Intel Xeon).", "melt, quench and vibrations of the glass with PET-MAD, 6 runs (129 atoms): 1,399 to 3,285 s each on 4 vCPUs (AMD EPYC, Intel Xeon).", "r²SCAN relaxation of the glass in the DFT code, 6 runs (129 atoms): 130 to 382 s each on 16 vCPUs (Intel Xeon).", "levels of the glass in the DFT code, once with HSE06 and twice with dielectric-dependent PBE0, 6 runs (129 atoms): 133 to 316 s each on 16 vCPUs (AMD EPYC, Intel Xeon).", "melt and quench of the insulator on the channel with PET-MAD, 10 runs (312 atoms): 1,296 to 5,108 s each on 16 vCPUs (AMD EPYC, Intel Xeon).", "r²SCAN relaxation of the stack in the DFT code, 10 runs (402 atoms): 342 to 895 s each on 16 vCPUs (AMD EPYC, Intel Xeon)."]}